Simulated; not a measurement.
{"formula": "Th3Sb2N2", "space_group": "C2/m", "property": "relaxed structure and formation energy", "method": {"name": "r²SCAN", "program": "our DFT code", "known_error": "On compounds other than oxides and halides in our tests, it missed measured formation enthalpies by 0.06 eV per atom and volumes by 1.6% on average. Its competing phases and elements may have used any of our builds. Put on one zero, their energies agreed within 0.13 meV per atom in nine of ten, but about one magnetic run in fifty ended in another state."}, "notes": ["A learned potential took the relaxation's first steps, and DFT finished it. No distortion of lower symmetry was looked for, except any that an order of spins or orbitals brings, so the crystal may be unstable against one.", "The values with spin–orbit coupling rest on a further run, with no atom moved. All the others leave it out. In our tests on ThN and ThTe, the coupling raised the formation energy by 0.01 eV per atom in our DFT code, but by 0.06 and 0.03 in VASP.", "The hull is built from a list of measured and predicted phases of these elements, in the same method. Most of those were relaxed by a learned potential and then loosely by DFT, which in a few left the potential's cell as it was.", "In our tests the cohesive energies of Th to Cm missed by up to 1 eV per atom.", "A label such as Th1 counts that element's sites, in the structure's order.", "The formation energy is relative to fcc Th, rhombohedral Sb and N₂ molecules.", "Our list of phases has no other structure of this formula, so none was compared.", "Thorium has no stable isotope, so this crystal is radioactive."], "caution": "Some of these results are doubtful; see the notes after them.", "values": {"formation_energy_eV_per_atom": -1.622, "energy_above_hull_meV_per_atom": 0, "cohesive_energy_eV_per_atom": 6.26, "band_gap_eV": 0.1, "gap_is_direct": false, "least_direct_gap_eV": 0.57, "density_g_per_cm3": 9.23, "volume_Å3_per_atom": 24.86, "magnetic_order": "none", "formation_energy_with_spin_orbit_eV_per_atom": -1.625, "band_gap_with_spin_orbit_eV": 0.07, "least_direct_gap_with_spin_orbit_eV": 0.41, "dimensions_of_bonding": 3, "is_polar": false, "nearest_neighbours_Å": {"Th–N": 2.34, "Th–Sb": 3.15}, "neighbours": {"Th1": "2 N at 2.35 Å (180° apart), 4 Sb at 3.15 Å and 6 Th (2 at 3.79 and 4 at 3.92 Å)", "Th2": "3 N (1 at 2.34 and 2 at 2.41 Å), 5 Sb (2 at 3.40, 1 at 3.61 and 2 at 3.65 Å) and 5 Th (2 at 3.72, 1 at 3.79 and 2 at 3.92 Å)", "Sb": "7 Th at 3.15 to 3.65 Å and 1 Sb at 3.58 Å", "N": "4 Th (1 at 2.34, 1 at 2.35 and 2 at 2.41 Å) [NTh₄ tetrahedron, angles 103 to 120°]"}, "lowest_mixture_of_other_formulas": [{"formula": "Th3SbN3", "space_group": "C2/m", "share_of_atoms": 0.667, "formation_energy_eV_per_atom": -1.817, "structure_is_by_analogy": true}, {"formula": "Th3Sb4", "space_group": "I-43d", "share_of_atoms": 0.333, "formation_energy_eV_per_atom": -1.112, "structure_is_from": "the Materials Project"}], "energy_above_that_mixture_meV_per_atom": -40}, "structure": {"cell": {"a": 12.847, "b": 4.172, "c": 7.723, "beta": 122.76}, "sites": [["Th", "2a", 0, 0, 0], ["Th", "4i", 0.1944, 0, 0.7661], ["Sb", "4i", 0.4304, 0, 0.6476], ["N", "4i", 0.2042, 0, 0.0778]], "relaxed_in": "r²SCAN", "before_relaxation": {"source": "a calculated one from the Alexandria database", "space_group": "C2/m", "cell": {"a": 12.834, "b": 4.175, "c": 7.732, "beta": 122.72}, "sites": [["Th", "2a", 0, 0, 0], ["Th", "4i", 0.1946, 0, 0.7666], ["Sb", "4i", 0.4312, 0, 0.6458], ["N", "4i", 0.2044, 0, 0.0786]]}}, "notes_on_the_results": {"notes": ["With a gap as narrow as this crystal's, r²SCAN can put the wrong valley lowest, as it does in Ge.", "Through its 2 N, Th1 shares corners with 6 Th (Th–N–Th 108 to 111°). Through its 3 N, Th2 shares edges with 2 Th, and corners with 5 Th (Th–N–Th 108 to 120°). That count leaves out Sb.", "The relaxed crystal is itself among the listed phases, one from Alexandria.", "No lower state came from starting with parallel spins.", "The band gap is indirect, from the zone-boundary point k = (1, 0, −0.5) to the zone-boundary point k = (1, 0, 0). The least direct gap lies at the zone-boundary point k = (1, 0, 0). Here k is in the reciprocal axes of the conventional cell.", "Spin–orbit coupling changes the gap by at most a third, and on average narrows the direct gaps by under a third of the least one, so the bands are taken not to be inverted by it.", "In r²SCAN, a gap as narrow as this crystal's is often half the real one, or less."]}, "run_times": {"relaxation_and_ground_state": ["The learned potential PET-MAD, first guess at the structure, which DFT may not use (7 atoms): 10 s on 4 vCPUs (AMD EPYC).", "Our DFT code, r²SCAN single point, 6 runs (7 atoms): from 8 s (72 k-points) to 20 s (200 k-points, spin-polarised, light settings) on 4 vCPUs (AMD EPYC), summing to 85 s.", "Our DFT code, r²SCAN single point (7 atoms, 540 k-points): 10 s on 16 vCPUs (AMD EPYC).", "Our DFT code, r²SCAN relaxation (7 atoms, 120 k-points, 6 steps): 9 s on 16 vCPUs (AMD EPYC).", "Our DFT code, r²SCAN single point with band energies (7 atoms, 135 k-points, bands at 219 k-points): 12 s on 16 vCPUs (AMD EPYC).", "Our DFT code, r²SCAN single point with band energies (7 atoms, 135 k-points, bands at 50 k-points): 16 s on 4 vCPUs (AMD EPYC).", "Our DFT code, r²SCAN+SOC single point with band energies, 2 runs (7 atoms, 72 k-points): 10 s (with a search for the band edges over many further k-points) and 11 s (bands at 11 k-points) on 16 vCPUs (AMD EPYC).", "Together these used 21 vCPU-minutes."]}}